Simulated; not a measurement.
{"formula": "NaCu4S4", "space_group": "P-3m1", "property": "electric field gradients and quadrupole couplings", "method": {"name": "r²SCAN", "program": "dft", "known_error": "In our tests on 74 crystals, 83 quadrupole couplings of various elements lay typically 10% from the measured ones, and within 25% four times in five, though small ones can be far off."}, "notes": ["The gradients are for atoms at rest. Vzz is the tensor's principal value of largest size. A coupling is the size of eQVzz/h, for the isotope's tabulated quadrupole moment Q (Stone, IAEA, INDC(NDS)-0833, 2021). A site's number counts its element's sites in the structure's order."], "caution": "Some of these results are doubtful; see the notes after them.", "values": {"sites": {"Na": {"Vzz_1e21_V_per_m2": -0.32, "asymmetry": 0.0, "isotope": "23Na", "quadrupole_coupling_size_MHz": 0.807, "highest_NQR_line_MHz": 0.403}, "Cu1": {"Vzz_1e21_V_per_m2": 7.34, "asymmetry": 0.0, "Vzz_axis": "along c", "isotope": "63Cu", "quadrupole_coupling_size_MHz": 39.1, "highest_NQR_line_MHz": 19.5}, "Cu2": {"Vzz_1e21_V_per_m2": -0.44, "asymmetry": 0.0, "Vzz_axis": "along c (towards a neighbouring S)", "isotope": "63Cu", "quadrupole_coupling_size_MHz": 2.33, "highest_NQR_line_MHz": 1.17}, "S1": {"Vzz_1e21_V_per_m2": 20.1, "asymmetry": 0.0, "isotope": "33S", "quadrupole_coupling_size_MHz": 33.8, "highest_NQR_line_MHz": 16.9}, "S2": {"Vzz_1e21_V_per_m2": -0.77, "asymmetry": 0.0, "isotope": "33S", "quadrupole_coupling_size_MHz": 1.29, "highest_NQR_line_MHz": 0.643}}}, "structure": {"cell": {"a": 3.797, "c": 12.087}, "sites": [["Na", "1a", 0, 0, 0], ["Cu", "2d", "1/3", "2/3", 0.1863], ["Cu", "2d", "1/3", "2/3", 0.6471], ["S", "2c", 0, 0, 0.4128], ["S", "2d", "1/3", "2/3", 0.8405]], "relaxed_in": "r²SCAN", "starting_structure": "a calculated one from the Materials Project"}, "ground_state": {"method": "r²SCAN", "program": "dft", "energy_above_hull_meV_per_atom": 8, "magnetic_order": "none"}, "notes_on_the_results": {"notes": ["By Löwdin's projections, Cu1's d orbitals hold 9.76 electrons, and dxy + dx²−y² − (dxz + dyz)/2 − dz² is −0.08, with z along the axis of Vzz; Cu2's d orbitals hold 9.74 electrons, and dxy + dx²−y² − (dxz + dyz)/2 − dz² is −0.03, with z along the axis of Vzz. These counts move charge from anions to cations, so they compare only between sites with like neighbours, and to about 0.03 electron. A positive imbalance makes Vzz more positive, but uneven p orbitals, which aren't counted, often outweigh it.", "At Na, S1 and S2, a coarser mesh of k-points may change the gradient by up to a quarter, or by 0.04 × 10²¹ V/m² where it is small."]}, "run_times": {"this_property": ["r²SCAN single point with electric field gradients, 2 runs (9 atoms): 10 s (1,734 k-points) and 14 s (3,388 k-points) on 16 vCPUs (AMD EPYC).", "r²SCAN single point (9 atoms, 676 k-points): 16 s on 4 vCPUs (AMD EPYC).", "Together these used 7.5 vCPU-minutes."]}}